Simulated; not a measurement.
{"step": "CH2C(C)CH* → CH2C(C)C* + H*", "face": "Ru(0001)", "about": "Part of a network of reactions for the thermal atomic layer deposition of Ru on itself. The slab was cut from the crystal at rev-vdW-DF2's lattice (a = 2.711, c = 4.276 Å), and is 6.4 Å thick, with its lowest 50% of atoms held. In rev-vdW-DF2's tests of this slab with Cl, CO and an adatom, a finer k-mesh than the energies' moved an energy of adsorption by up to 0.01 eV (0.5%), a wider cell (where the site was the same) by 0.01 eV (0.6%), and more held layers by 0.07 eV (3.3%), where the percentages are of those energies' mean size.", "method": "Plane-wave PAW DFT in our DFT code. rev-vdW-DF2 made the structures and vibrations, from starts that learned potentials proposed, and r²SCAN+rVV10, optB88-vdW and RPBE are single points on those structures. optB88-vdW is close kin to rev-vdW-DF2, so their agreement shows little, and RPBE has no dispersion, so it binds large fragments too weakly. A star marks what is adsorbed. Each fragment is alone in its cell on a clean face, where a film that grows is crowded and rough. Energies are electronic, with no zero-point energy unless they say so. The slab is Ru64, with its lowest 32 atoms held, in a cell of 1.02 nm² by 22.5 Å, with a dipole correction. Its k-mesh is 2×2 shifted for structures and 3×3 shifted for energies, which are extrapolated from a Gaussian smearing of 0.2 eV. Each energy had a search for lower electronic states. rev-vdW-DF2's also tested for a magnet, and the other methods have spin only where it found one. Wavenumbers are with the slab held still, so by the reduced mass the stretch of a bond to one of its atoms is too low, by up to about half where that atom is much the lighter. Reactants and products are each at their lowest found, and apart, from runs that aren't among those timed here. Atoms count as bonded within 1.22 times the sum of their covalent radii plus 0.1 Å, and hollows of different stacking aren't told apart.", "search": "The learned potential PET-MAD began 18 scans and 40 guesses with the bonds half made, and refined the lowest, which it also tried at 24 other places. Another learned potential climbed from 32 copies of the lowest tops. DFT tried 2 of the lowest paths, and a lower one may exist. Moves between sites and conformers are taken to be faster than the step. One calculator jumped between all these structures, which is the likely cause of any warning on its trajectory's energy.", "known_errors": ["Against 15 barriers of small molecules on Ru, Rh, Ir and NiAl, derived from measurements (three are those of functionals that match molecular beams, one of them RPBE), the mean absolute error was 0.41 eV (46% of the mean size) in rev-vdW-DF2, 0.50 (55%) in r²SCAN+rVV10, 0.35 (39%) in optB88-vdW and 0.16 (18%) in RPBE. On average rev-vdW-DF2 put the 7 from the gas 0.56 eV (77%) too low, the 5 splittings on the surface 0.29 eV (31%) too low and the 3 recombinations 0.28 eV (22%) too high. In rev-vdW-DF2, 29 differences between them of over 0.2 eV (0.87 on average) were 58% off, and 86% had the right sign. So rev-vdW-DF2 missed our pass mark (0.2 eV and 25%, with differences under 50% off and 85% right in sign). RPBE met it. Trends between faces are barely tested. No measured case had a halogen, a precursor or a large ligand, or was on Mo or a silicide.", "A random 162 steps were searched again on PET-MAD alone, about three times as hard and from another seed. In rev-vdW-DF2 its top was over 0.1 eV lower (about 14% of a typical barrier) in 24, and that much higher in 11. Only 10 of the lower ones were converged saddles that lead to the products, and those were at most 0.5 eV lower.", "As a test of the program alone, VASP made r²SCAN+rVV10 single points on the same structures for 1099 steps of smaller fragments without spin. Its barriers differed from our DFT code's by a mean 0.004 eV (0.6% of their mean size), and by at most 0.03."], "outcome": "The top is a saddle that was converged on DFT's forces, with a negative curvature along its mode. DFT relaxations from its two sides gave the structures before and after it. Those could stop at 0.05 eV/Å, so either may be a shelf and no true minimum.", "top_above_the_reactants_eV": {"rev-vdW-DF2": 0.74, "r²SCAN+rVV10": 0.72, "optB88-vdW": 0.85, "RPBE": 0.88, "range": "0.16 eV, 20% of their mean size (0.13 eV without RPBE)"}, "reaction_energy_eV": {"rev-vdW-DF2": 0.2, "r²SCAN+rVV10": 0.14, "optB88-vdW": 0.31, "RPBE": 0.33, "range": "0.19 eV, 78% of their mean size (0.17 eV without RPBE)", "signs": "agree"}, "rates": {"about": "By transition-state theory, at kT/h over the highest in free energy of the top and the two sides, with no tunnelling, diffusion or count of equivalent paths. Where two fragments meet, a constant is per site, and is to be multiplied by both coverages. The adsorbate's atoms vibrate harmonically on a rigid slab, with imaginary modes and those under 50 cm⁻¹ raised to that, which understates the entropy of what is loosely bound.", "°C": [200, 300, 400], "forward": {"rev-vdW-DF2_zero_point_change_to_the_top_eV": -0.16, "rev-vdW-DF2_prefactor_over_the_top_at_300_°C_per_s": "8.1e+12", "log10_rate_constant_per_s": {"rev-vdW-DF2": [6.7, 7.8, 8.6], "r²SCAN+rVV10": [6.9, 8.0, 8.8], "optB88-vdW": [5.5, 6.8, 7.8], "RPBE": [5.2, 6.6, 7.6], "range": [1.7, 1.4, 1.2], "range_without_RPBE": [1.4, 1.2, 1.0]}}, "backward": {"rev-vdW-DF2_zero_point_change_to_the_top_eV": -0.02, "rev-vdW-DF2_prefactor_over_the_top_at_300_°C_per_s": "1.1e+13", "log10_rate_constant_per_s": {"rev-vdW-DF2": [7.4, 8.5, 9.2], "r²SCAN+rVV10": [7.0, 8.1, 8.9], "optB88-vdW": [7.5, 8.5, 9.2], "RPBE": [7.3, 8.4, 9.1], "range": [0.5, 0.4, 0.3], "range_without_RPBE": [0.5, 0.4, 0.3]}}}, "in_rev-vdW-DF2": {"apart": {"CH2C(C)CH*": "C to 3 Ru; C to 1 Ru (×2); C to 2 Ru", "CH2C(C)C*": "C to 3 Ru (×2); C to 1 Ru (×2)", "H*": "H to 3 Ru"}, "along_the_path": {"before": {"eV_against_the_top_on_the_structures_mesh": -0.59, "parting_C3–H4_Å": 1.11, "bonded": "C to 3 Ru; C to 1 Ru (×2); C to 2 Ru"}, "top": {"eV_against_the_top_on_the_structures_mesh": 0.0, "parting_C3–H4_Å": 1.65, "bonded": "C to 3 Ru (×2); C to 1 Ru (×2); H to 1 Ru"}, "after": {"eV_against_the_top_on_the_structures_mesh": -0.57, "parting_C3–H4_Å": 3.28, "bonded": "C to 3 Ru (×2); C to 1 Ru (×2); H to 3 Ru"}}, "at_the_top": {"bonds_to_the_slab_Å": {"C1–Ru(s)": [1.99, 2.08, 2.1], "C2–Ru(s)": [2.04], "C3–Ru(s)": [1.99, 2.1, 2.11], "H4–Ru(s)": [1.68], "C5–Ru(s)": [2.42]}, "own_bonds_Å": {"C1–C2": 1.49, "C2–C3": 1.49, "C2–C5": 1.45, "C5–H6": 1.1, "C5–H7": 1.1}, "bader_charge_e": -1.06, "bader_charges_e": {"C1": -0.48, "C2": -0.06, "C3": -0.42, "H4": -0.06, "C5": -0.18, "H6": 0.06, "H7": 0.06}, "work_function_eV": {"clean": 5.3, "with_it": 5.03}, "d_band_centre_of_the_bonded_atoms_when_clean_eV": -1.46, "largest_move_of_a_slab_atom_Å": 0.14, "wavenumbers_cm-1": "837i 182 219 286 345 457 474 498 592 616 661 684 871 912 931 1109 1167 1353 1762 2949 3032", "structure_Å": "C1 0.00 0.00 1.30; C2 -0.11 1.36 1.91; C3 -1.26 2.12 1.33; H4 -1.18 3.70 1.81; C5 1.14 2.09 2.04; H6 1.10 3.13 2.40; H7 2.02 1.52 2.38; Ru(s) -1.32 -0.88 0.09; Ru(s) 1.48 -0.86 0.13; Ru(s) 0.18 1.55 -0.11; Ru(s) -2.67 1.47 0.09; Ru(s) -1.24 3.85 0.14"}}, "run_times": ["a search for a fragment's poses with the learned potential PET-MAD (71 atoms): 126 s on 16 vCPUs (AMD EPYC).", "a search for a step's saddles with the learned potential PET-MAD (71 atoms): 424 s on 16 vCPUs (AMD EPYC).", "rev-vdW-DF2 search for a saddle and its ends in our DFT code, with the learned potential PET-MAD choosing the steps (71 atoms): 443 s on 16 vCPUs (AMD EPYC).", "rev-vdW-DF2 relaxation of a slab in our DFT code (64 atoms): 29 s on 16 vCPUs (AMD EPYC).", "rev-vdW-DF2 single point on a slab in our DFT code, with a search for lower electronic states, 3 runs (64 to 71 atoms): 16 to 310 s each on 16 vCPUs (AMD EPYC).", "r²SCAN+rVV10 single point on a slab in our DFT code, with a search for lower electronic states, 2 runs (64 to 71 atoms): 130 to 167 s each on 16 vCPUs (AMD EPYC).", "optB88-vdW single point on a slab in our DFT code, with a search for lower electronic states, 2 runs (64 to 71 atoms): 32 to 43 s each on 16 vCPUs (AMD EPYC).", "RPBE single point on a slab in our DFT code, with a search for lower electronic states, 2 runs (64 to 71 atoms): 24 to 29 s each on 16 vCPUs (AMD EPYC).", "searches for saddles and their ends with a learned potential, and not DFT (71 atoms): 17 s on one shared H100.", "rev-vdW-DF2 force constants of an adsorbate by finite differences in our DFT code, 2 runs (71 atoms): 247 to 264 s each on 16 vCPUs (AMD EPYC)."]}